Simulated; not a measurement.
{"material": "amorphous Si₆₉Li₂₄B₇ oxide", "family": "silicate glasses and oxynitrides", "design": {"base": "Si", "second": "Li", "second_percent": 24, "third": "B", "third_percent": 7, "fourth": null, "fourth_percent": 0, "nitrogen": 0}, "nominal_atomic_percent": {"B": 2.69, "Li": 9.21, "O": 61.61, "Si": 26.49}, "method": "One cell of this glass, which learned potentials quenched from the melt and DFT then relaxed. One cell's values scatter about the glass's. Springs kept the hot anions from pairing. So fast a quench leaves more disorder than a real glass has, and the composition may really crystallise or unmix. VASP then calculated the cells in r²SCAN+rVV10 at one k-point, without spin. A cell counts as relaxed if no force is over 0.15 eV/Å. A learned potential proposes how the ions follow a strain or a field, and directions in which it slides are pinned. That can leave one cell's modulus a fifth too high. The moduli are Voigt's averages, an upper bound. Neighbours are counted within 1.32 times the cation's usual distance to its three nearest anions, and their means are over the cations. The mean bond length averages each kind of bond's median. The formation energy is from the elements' crystals and molecules, whose runs had their own cutoff and k-meshes, with no correction. The electrons' responses are plain r²SCAN's. The spectrum is of independent electrons on a finer mesh, with the empty bands raised by HSE06's shift. Tauc's line is fitted where α is 30,000 to 200,000 per cm, and no gap is given where it ends well below the cells' lowest transitions. The index is at 633 nm, from ε∞ in a finite field, with that spectrum's dispersion.", "check_against_measurements": {"summary": "Against measurements on dense films and bulk glasses of oxides and oxynitrides, this method's mean error, and its root-mean-square error in a change, were: density 1% low and 5% (45 cases); Young's modulus 18% low and 21% (29 cases); index 1% high and 3% (34 cases); dielectric constant κ 3% low and 37% (76 cases); Tauc gap 13% low and 23% (31 cases, and 1 with no value). Over amorphous materials of all sorts, they were 1% high and 2% for 50 bond lengths, and 1% high and 13% for 53 coordination numbers. No formation energy or thermal conductivity was compared.", "properties": {"density": {"bar": "met", "least_change_taken_as_resolved": "12%"}, "Young's modulus": {"bar": "missed, with an error in a change of 21% (23% among films), against a bar of 11% and 64% for predicting no change", "least_change_taken_as_resolved": "26%"}, "refractive index": {"bar": "missed, with an error in a change of 4.1% among films, against a bar of 3.5% and 19% for predicting no change", "least_change_taken_as_resolved": "7%"}, "dielectric constant κ": {"bar": "missed, with an error in a change of 37% (45% among films), against a bar of 15% and 90% for predicting no change", "least_change_taken_as_resolved": "57%"}, "Tauc gap": {"bar": "missed, with an error in a change of 23%, against a bar of 9% and 39% for predicting no change", "least_change_taken_as_resolved": "26%"}, "mean bond length": {"bar": "missed, with an error in a change of 2.7% among films, against a bar of 2% and 22% for predicting no change", "least_change_taken_as_resolved": "4%"}, "mean coordination number": {"bar": "missed, with an error in a change of 13% (15% among films), against a bar of 10% and 69% for predicting no change", "least_change_taken_as_resolved": "17%"}}}, "atoms_in_the_cell": {"B": 2, "Li": 10, "O": 62, "Si": 27}, "density_g_per_cm3": 2.195, "youngs_modulus_gpa": 63.655, "mean_coordination": 3.718, "mean_bond_length_angstrom": 1.679, "formation_energy_ev_per_atom": -2.872, "static_dielectric_constant": 4.554, "refractive_index": 1.482, "tauc_gap_ev": 7.173, "bulk_modulus_gpa": 38.73, "shear_modulus_gpa": 25.959, "electronic_dielectric_constant": 2.172, "hse06_gap_between_levels_at_gamma_ev": 5.64, "failures": [], "structure_from_the_learned_potential": {"cubic_cell_side_angstrom": 11.167, "positions_angstrom": {"B": [[10.312, 4.296, 1.897], [4.932, 7.256, 3.716]], "Li": [[7.707, 5.315, 2.595], [6.163, 3.513, 4.211], [8.879, 3.851, 3.969], [6.935, 2.191, 6.288], [6.635, 4.579, 6.784], [8.007, 3.501, 0.463], [1.762, 4.278, 1.116], [10.441, 2.991, 10.845], [2.179, 7.148, 10.842], [3.499, 6.614, 1.71]], "O": [[3.633, 6.768, 3.84], [6.44, 6.275, 0.279], [7.473, 6.796, 6.539], [10.24, 10.511, 5.475], [1.085, 2.555, 7.592], [1.33, 8.676, 8.285], [8.74, 8.335, 4.851], [4.243, 10.917, 5.624], [9.142, 1.08, 2.606], [1.729, 6.202, 1.276], [9.555, 9.684, 2.411], [3.885, 2.693, 2.046], [8.843, 3.339, 10.058], [7.589, 3.27, 7.589], [5.306, 3.341, 5.831], [8.086, 9.911, 6.875], [5.965, 4.365, 2.605], [9.888, 4.485, 7.949], [3.092, 6.809, 8.324], [4.635, 0.429, 0.94], [0.349, 4.38, 5.849], [3.907, 1.722, 7.398], [1.635, 10.444, 10.236], [10.014, 6.479, 6.104], [0.299, 0.095, 3.265], [2.999, 9.166, 4.047], [3.255, 0.451, 3.249], [7.193, 0.147, 0.066], [3.951, 7.074, 11.093], [10.66, 7.575, 1.347], [5.686, 7.677, 4.753], [0.053, 3.663, 1.131], [8.182, 5.613, 4.352], [8.038, 7.494, 1.924], [0.695, 6.172, 7.804], [3.487, 4.262, 7.592], [8.841, 9.105, 0.013], [3.226, 10.478, 8.082], [5.747, 8.646, 7.219], [0.589, 0.014, 7.995], [6.554, 0.812, 2.594], [7.693, 2.35, 4.469], [10.805, 5.345, 2.761], [5.386, 7.342, 2.437], [6.303, 8.943, 0.557], [7.144, 9.557, 9.265], [6.174, 2.547, 0.669], [8.983, 4.051, 1.985], [2.113, 7.549, 5.965], [9.778, 1.841, 8.141], [2.598, 2.97, 5.504], [5.039, 6.106, 6.721], [5.18, 5.509, 9.244], [7.851, 10.838, 4.474], [1.704, 10.967, 5.382], [0.541, 1.677, 10.01], [5.827, 0.001, 7.65], [1.066, 7.412, 3.533], [2.11, 1.111, 0.93], [0.129, 1.85, 5.229], [4.428, 4.567, 0.417], [10.852, 0.117, 0.734]], "Si": [[4.164, 5.648, 8.005], [10.242, 11.137, 2.221], [5.982, 7.343, 6.313], [0.149, 1.526, 8.407], [6.529, 7.532, 1.298], [8.893, 3.253, 8.479], [1.015, 0.528, 11.082], [4.273, 0.184, 7.197], [4.964, 5.913, 10.801], [7.389, 9.753, 10.826], [2.386, 7.707, 4.385], [8.749, 9.862, 5.388], [10.766, 5.337, 6.942], [5.161, 3.594, 1.503], [7.821, 1.04, 3.59], [1.057, 2.942, 6.015], [3.458, 1.143, 1.812], [0.245, 0.272, 4.873], [3.064, 10.695, 4.546], [1.722, 10.204, 8.618], [1.774, 7.318, 7.531], [0.497, 6.588, 2.22], [9.304, 8.425, 1.432], [6.739, 9.828, 7.745], [8.623, 6.758, 5.337], [3.902, 3.093, 6.513], [6.177, 0.948, 1.036]]}}, "structure_relaxed_by_dft": {"cubic_cell_side_angstrom": 11.168, "positions_angstrom": {"B": [[10.317, 4.261, 1.916], [4.945, 7.264, 3.711]], "Li": [[7.708, 5.311, 2.564], [6.193, 3.595, 4.232], [8.877, 3.842, 3.971], [6.916, 2.225, 6.272], [6.629, 4.619, 6.841], [7.981, 3.514, 0.459], [1.783, 4.219, 1.164], [10.395, 2.912, 10.928], [2.195, 7.06, 10.801], [3.503, 6.628, 1.724]], "O": [[3.65, 6.754, 3.826], [6.463, 6.287, 0.269], [7.433, 6.765, 6.532], [10.257, 10.472, 5.479], [1.083, 2.589, 7.615], [1.304, 8.703, 8.228], [8.708, 8.323, 4.852], [4.267, 10.926, 5.622], [9.141, 1.07, 2.61], [1.733, 6.161, 1.267], [9.571, 9.676, 2.431], [3.868, 2.694, 2.009], [8.847, 3.344, 10.068], [7.569, 3.271, 7.607], [5.308, 3.386, 5.847], [8.088, 9.904, 6.879], [5.939, 4.39, 2.594], [9.871, 4.485, 7.931], [3.045, 6.812, 8.364], [4.643, 0.423, 0.928], [0.342, 4.376, 5.834], [3.915, 1.735, 7.395], [1.617, 10.438, 10.216], [9.98, 6.458, 6.076], [0.308, 0.099, 3.28], [3.026, 9.156, 4.041], [3.273, 0.449, 3.246], [7.216, 0.161, 0.068], [3.974, 7.085, 11.106], [10.683, 7.581, 1.339], [5.674, 7.711, 4.756], [0.071, 3.587, 1.2], [8.132, 5.598, 4.339], [8.056, 7.502, 1.915], [0.668, 6.188, 7.772], [3.475, 4.277, 7.608], [8.864, 9.118, 0.016], [3.226, 10.485, 8.071], [5.749, 8.655, 7.235], [0.595, 0.044, 7.97], [6.552, 0.788, 2.596], [7.682, 2.357, 4.462], [10.792, 5.35, 2.751], [5.41, 7.358, 2.434], [6.322, 8.961, 0.557], [7.163, 9.564, 9.27], [6.184, 2.546, 0.687], [8.98, 4.027, 1.986], [2.142, 7.532, 5.957], [9.774, 1.85, 8.134], [2.597, 2.978, 5.51], [4.972, 6.153, 6.708], [5.188, 5.554, 9.222], [7.862, 10.842, 4.484], [1.726, 10.941, 5.385], [0.519, 1.666, 10.02], [5.83, 0.009, 7.667], [1.083, 7.405, 3.518], [2.107, 1.081, 0.929], [0.135, 1.823, 5.269], [4.456, 4.559, 0.373], [10.851, 0.101, 0.743]], "Si": [[4.138, 5.674, 8.01], [10.253, 11.136, 2.238], [5.955, 7.36, 6.312], [0.145, 1.544, 8.411], [6.543, 7.547, 1.292], [8.887, 3.256, 8.484], [1.006, 0.513, 11.08], [4.281, 0.194, 7.197], [4.985, 5.925, 10.792], [7.413, 9.769, 10.827], [2.405, 7.697, 4.373], [8.751, 9.852, 5.392], [10.748, 5.334, 6.921], [5.154, 3.596, 1.49], [7.818, 1.038, 3.591], [1.056, 2.943, 6.026], [3.46, 1.13, 1.801], [0.262, 0.248, 4.894], [3.088, 10.688, 4.543], [1.715, 10.219, 8.593], [1.757, 7.328, 7.516], [0.504, 6.578, 2.209], [9.326, 8.431, 1.432], [6.744, 9.838, 7.753], [8.584, 6.745, 5.325], [3.9, 3.113, 6.521], [6.184, 0.944, 1.038]]}}, "run_times": ["melt and quench on the learned potential PET-MAD-S 1.6 (with VASP's single points, to correct its pressure), 6 runs (99 to 102 atoms): 7,574 to 13,119 s each on 4 vCPUs (AMD EPYC).", "r²SCAN+rVV10 relaxation in VASP, 6 runs (99 to 102 atoms): 207 to 628 s each on 16 vCPUs (AMD EPYC, Intel Xeon).", "r²SCAN response to a field in VASP, 4 runs (99 to 102 atoms): 1,266 to 1,541 s each on 16 vCPUs (AMD EPYC).", "r²SCAN+rVV10 force constants in VASP, 4 runs (99 to 102 atoms): 396 to 866 s each on 16 vCPUs (AMD EPYC, Intel Xeon).", "r²SCAN+rVV10 elastic constants in VASP, with no result: 888 s on 16 vCPUs (AMD EPYC).", "HSE06 levels in VASP, 4 runs (99 to 102 atoms): 145 to 161 s each on 16 vCPUs (AMD EPYC).", "r²SCAN optical spectrum in VASP, 4 runs (99 to 102 atoms): 369 to 850 s each on 16 vCPUs (AMD EPYC, Intel Xeon).", "r²SCAN+rVV10 elastic constants in VASP, 5 runs (99 to 102 atoms): 730 to 1,057 s each on 16 vCPUs (AMD EPYC, Intel Xeon).", "r²SCAN response to a field in VASP (again, by damped steps, as the Born charges had missed their sum rule), 2 runs (101 to 102 atoms): 1,582 to 2,346 s each on 16 vCPUs (AMD EPYC, Intel Xeon)."]}